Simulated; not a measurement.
{"formula": "TiAuAl", "space_group": "P6_3/mmc", "property": "orbital make-up of the electronic states", "method": {"name": "r²SCAN, with Löwdin's projections of the states", "program": "our DFT code", "known_error": "In our tests on 61 crystals, our DFT code and VASP agreed within 0.05 eV on a centre and 1 point on a share nine times in ten, but another choice of orbitals often changes a share by 10 to 60% of itself, and typically moves a centre by 0.1 eV, or by 0.3 for an early metal's d and 0.7 for a metal's p."}, "notes": ["Our DFT code projects the states on free atoms' orbitals, made orthogonal by Löwdin's method, and our own script averages over energy, so counts and shares are approximate.", "A shell's centre is the mean energy of the middle 80% of its filled states, over all its element's atoms, and its marks are the means around their 10% and 90% points. Its count includes its share of the bonds, so a formally empty shell has one too.", "Energies are from the Fermi level, and states are counted down to −12 eV, or −17 for Ti 3d and Al 3p. A shell may have gaps between its marks, so its centre is a mean and needn't be a level. Weight in a distant band can pull a mark far out, and the centre too.", "Densities of states are of both spins, and are converged to about 5%, except beside narrow peaks and in dips. Those at the Fermi level are averaged over about 0.1 eV, so beside a steep edge they take in its tail.", "The rest of the states lies in shells that aren't named, such as most elements' outer s, or in no orbital, as between the atoms. Most metals' empty p shells aren't projected on, so their neighbours' counts and shares take in part of that weight.", "These states are calculated without spin–orbit coupling, which would split Au 5d.", "The remaining notes are on the crystal's structure and ground state.", "r²SCAN can give a metal moments that are too large, or that the real one lacks, and can choose the wrong order."], "caution": "The crystal's structure or ground state is in some doubt; see the notes after the results.", "values": {"filled_shells": {"Ti 3d": {"electrons_per_atom": 2.9, "centre_eV": -1.77, "lower_mark_eV": -5.7, "upper_mark_eV": -0.3}, "Au 5d": {"electrons_per_atom": 9.5, "centre_eV": -5.88, "lower_mark_eV": -6.9, "upper_mark_eV": -4.4}, "Al 3p": {"electrons_per_atom": 2.6, "centre_eV": -3.54, "lower_mark_eV": -7.3, "upper_mark_eV": -0.9}}, "states_at_the_fermi_level_per_eV_per_atom": 0.57, "mean_states_per_eV_per_atom_in_ranges_from_the_fermi_level": {"−1.5 to 0 eV": 0.57, "−0.3 to 0 eV": 0.46, "0 to 0.3 eV": 0.77, "0 to 1.5 eV": 0.92}, "shares_at_the_fermi_level_percent": {"Ti 3d": 73, "Al 3p": 11, "Au 5d": 6, "the rest": 9}, "states_at_the_fermi_level_per_eV_per_atom_of_its_element": {"Ti 3d": 1.25, "Au 5d": 0.11, "Al 3p": 0.19}}, "structure": {"cell": {"a": 4.406, "c": 5.844}, "sites": [["Ti", "2a", 0, 0, 0], ["Au", "2c", "1/3", "2/3", 0.25], ["Al", "2d", "1/3", "2/3", 0.75]], "relaxed_in": "r²SCAN", "starting_structure": "a calculated one from the Materials Project"}, "ground_state": {"method": "r²SCAN", "program": "our DFT code", "energy_above_hull_meV_per_atom": 0, "magnetic_order": "antiferromagnetic"}, "notes_on_the_results": {"notes": ["Within 1.5 eV of the Fermi level the density of states, per eV and atom and averaged over about 0.1 eV, is highest (1.15) at +1.25 eV. Within 1.5 eV of the Fermi level it is lowest (0.42) at −0.25 eV.", "The remaining notes are on the crystal's structure and ground state.", "A non-collinear magnetic order, of which none was calculated, is likely to be lower.", "In its magnetic order, a distortion strains the crystal by up to 0.2%, which is averaged out in the structure that is given."]}, "run_times": {"this_property": ["Our DFT code, r²SCAN single point with density of states (12 atoms, 240 k-points, 1,485-point k-mesh for the density of states, spin-polarised): 50 s on 16 vCPUs (AMD EPYC)."]}}